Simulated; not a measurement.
{"formula": "TiGeSi", "space_group": "C2/c", "property": "core-level shift in X-ray photoemission", "of": {"line": "Si 2p", "reference": "silicon, in space group 227"}, "method": {"name": "r²SCAN without spin–orbit coupling, with a core electron lifted to the Fermi level on one atom in a supercell of 30 atoms, and the valence electrons relaxed (ΔSCF). Our own script subtracts the reference crystal's result", "program": "VASP 6.6.1, with our DFT code and pydefect 0.10.1 for a charged supercell's images", "known_error": "In our tests on 43 lines of metals it missed the measured shifts by 0.3 eV on average, and Pd's and Pt's in intermetallics were about 0.6 too high."}, "notes": ["The reference is counted from its valence band's top, so the shift is higher than it would be from its Fermi level, by up to its gap. The reference's hole is corrected for its periodic images, and that is subtracted with it.", "A positive shift is a higher binding energy than the reference's. The initial-state part is from the level's depth in the ground state, and the screening part is positive where the hole is screened less well than in the reference. Satellites, vibrations and surfaces are left out.", "The level's depth is from the crystal's own cell, and the screening part from two runs of the supercell with the same settings, with the hole and without. There the hole's atom is a species of its own, and the others may have softer PAW files.", "The reference was calculated at its measured structure."], "values": {"binding_energy_from_the_fermi_level_eV": 98.81, "binding_energy_shift_eV": 0.02, "initial_state_part_eV": 0.47, "screening_part_eV": -0.44, "counted_from": "the Fermi level", "reference_counted_from": "the valence band's top"}, "structure": {"cell": {"a": 4.901, "b": 8.438, "c": 4.963, "beta": 119.43}, "sites": [["Ti", "4e", 0, 0.1237, 0.25], ["Ge", "4e", 0, 0.7927, 0.25], ["Si", "4e", 0, 0.4634, 0.25]], "relaxed_in": "r²SCAN", "starting_structure": "an ordered model of a disordered alloy, made by putting other elements into a structure from the Materials Project or the Crystallography Open Database and relaxing it with the learned potential PET-OMat"}, "ground_state": {"method": "r²SCAN", "program": "our DFT code", "energy_above_hull_meV_per_atom": 96, "magnetic_order": "none"}, "notes_on_the_results": {"notes": ["The remaining notes are on the crystal's structure and ground state.", "Another structure of this formula, one from Alexandria in space group Cmcm, lies 40 meV per atom below the crystal."]}, "run_times": {"this_property": ["Our DFT code, r²SCAN DFPT permittivity and Born charges with their ground state (2 atoms, 9×9×9 k-mesh, further k-points of its own for the field's response): 3 s on 4 vCPUs (AMD EPYC).", "pydefect, image-charge correction: 2 s on 4 vCPUs (AMD EPYC).", "Its runs, timed or not, include those on its reference."]}}